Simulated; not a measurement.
{"formula": "LaCu4Au8", "space_group": "I4/mmm", "property": "optical response and colour of a metal", "method": {"name": "r²SCAN", "program": "dft", "known_error": "In our tests on 21 metals, its reflectance near 633 nm missed the measured one by 4 percentage points in the median, but by 19 to 28 in copper, TiN and AuAl₂, and in an earlier test by 38 in VN."}, "notes": ["The spectrum is that of independent particles, without local fields or spin–orbit coupling. The free electrons' damping isn't calculated, but taken as 0.1 eV. The transitions between bands are smeared by 0.1 eV, and their lifetimes, which would smooth peaks and dips, are left out.", "A reflectance is a flat surface's at normal incidence, and the colour is that of its mirror reflection in daylight. They and ε are means over polarisations. The film is free-standing and has that mean ε, and the sunlight is AM1.5G. The sphere is far smaller than the wavelength, and a value for a range is a mean over photon energy.", "r²SCAN puts the filled d bands of Cu and Au too high, so any transitions from them begin too low, in a true metal by some tenths of an eV. r²SCAN misplaces the f levels of La, so the transitions from or to them are unreliable.", "The lowest plasmon is taken as the first energy at which ε₁ rises through zero with an ε₂ under 2, or under 5 if that zero is sharp."], "structure": {"cell": {"a": 9.143, "c": 5.293}, "sites": [["La", "2a", 0, 0, 0], ["Cu", "8f", 0.25, 0.25, 0.25], ["Au", "8i", 0.3402, 0, 0], ["Au", "8j", 0.2787, 0.5, 0]], "relaxed_in": "r²SCAN", "starting_structure": "a calculated one from the Alexandria database"}, "values": {"unscreened_plasma_energy_of_free_electrons_eV": 4.72, "least_unscreened_plasma_energy_over_polarisations_eV": 3.98, "polarisation_of_plasmon_and_onset": "across c", "lowest_plasmon_eV": null, "interband_onset_eV": null, "reflectance_percent": {"450 nm": 50, "550 nm": 59, "633 nm": 68, "650 nm": 70}, "permittivity_at_633_nm": {"ε1": -11, "ε2": 13}, "interband_ε2": {"0.5 eV": 105, "0.75 eV": 77, "1 eV": 55, "1.25 eV": 34, "1.5 eV": 24, "2 eV": 12, "3 eV": 11, "5 eV": 5.2}, "plasmonic_quality_−ε1/ε2_at_633_nm": 0.82, "colour_CIELAB": {"L*": 82, "a*": 3, "b*": 9, "C*": 9}, "sunlight_absorbed_by_an_opaque_piece_percent": 31, "daylight_through_a_10_nm_film_percent": 33, "width_of_hyperbolic_range_eV": 0.0, "absorption_of_a_small_sphere_in_water_um2_per_um3": {"400 to 700 nm": 22, "700 to 1350 nm": 3.2}, "mean_interband_ε2_from_800_to_2500_nm": 55}, "ground_state": {"method": "r²SCAN", "program": "dft", "energy_above_hull_meV_per_atom": 0, "magnetic_order": "none"}, "notes_on_the_results": {"notes": ["The free electrons' plasma energy is 4.72 eV (5.1 across c and 4.0 along c). The plasmon is given for light polarised across c, where the crystal conducts best. That polarisation's ε₁ first rises through zero at 7.08 eV, but with an ε₂ of 3.1 that is too damped to count as a plasmon. With such a loss a zero counts only if its width is under a fifth of its energy, and this one's width is 3.42 eV. That polarisation has no plasmon up to 22 eV.", "For light polarised across c, the ε₂ of the transitions between bands is already over 1 at 0.3 eV, the lowest energy that is looked at, so no onset is given.", "At 633 nm, depending on the polarisation, it reflects 70% across c and 65% along c, a contrast of 5 points.", "The absorption of a small sphere of it in water has no strong, clear peak between 0.5 and 5 eV, but rises to 93 μm² per μm³ by 5 eV. The sphere's plasmon needs ε₁ near −3.5 and a small ε₂.", "From 7.09 eV to 7.90 eV, ε₁ is negative for one polarisation and positive for another. But to count as hyperbolic it has to be larger in size than ε₂ in both, and no such range is 0.05 eV wide. Within that stretch it comes nearest at 7.77 eV, where ε is 0.38 + 3.2i across c and −0.31 + 2.7i along c."]}, "run_times": {"this_property": ["r²SCAN single point with independent-particle optics (13 atoms, 256 k-points, 128-point k-mesh for the optics, 199 bands, k·p interpolation between the k-points): 2.3 min on 4 vCPUs (AMD EPYC)."]}}